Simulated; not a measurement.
{"formula": "SnAs3", "space_group": "R-3m", "property": "optical response and colour of a metal", "method": {"name": "r²SCAN", "program": "dft", "known_error": "In our tests on 21 metals, its reflectance near 633 nm missed the measured one by 4 percentage points in the median, but by 19 to 28 in copper, TiN and AuAl₂, and in an earlier test by 38 in VN."}, "notes": ["The spectrum is that of independent particles, without local fields or spin–orbit coupling. The free electrons' damping isn't calculated, but taken as 0.1 eV. The transitions between bands are smeared by 0.1 eV, and their lifetimes, which would smooth peaks and dips, are left out.", "A reflectance is a flat surface's at normal incidence, and the colour is that of its mirror reflection in daylight. They and ε are means over polarisations. The film is free-standing and has that mean ε, and the sunlight is AM1.5G. The sphere is far smaller than the wavelength, and a value for a range is a mean over photon energy.", "The lowest plasmon is taken as the first energy at which ε₁ rises through zero with an ε₂ under 2, or under 5 if that zero is sharp. The strongest peak of energy loss can lie far higher. Over 8 eV ε₁ often grazes zero, so the plasmon can be many eV wide, and another zero could have counted. Its energy hasn't been tested against measurement."], "values": {"unscreened_plasma_energy_of_free_electrons_eV": 3.88, "least_unscreened_plasma_energy_over_polarisations_eV": 3.59, "polarisation_of_plasmon_and_onset": "along c", "lowest_plasmon_eV": 16.98, "interband_onset_eV": null, "reflectance_percent": {"450 nm": 50, "550 nm": 48, "633 nm": 47, "650 nm": 47}, "permittivity_at_633_nm": {"ε1": 11, "ε2": 18}, "interband_ε2": {"0.5 eV": 12, "0.75 eV": 36, "1 eV": 13, "1.25 eV": 13, "1.5 eV": 14, "2 eV": 18, "3 eV": 19, "5 eV": 9.3}, "colour_CIELAB": {"L*": 75, "a*": 0, "b*": -2, "C*": 2}, "sunlight_absorbed_by_an_opaque_piece_percent": 50, "daylight_through_a_10_nm_film_percent": 22, "width_of_hyperbolic_range_eV": 0.0, "absorption_of_a_small_sphere_in_water_um2_per_um3": {"400 to 700 nm": 9.8, "700 to 1350 nm": 5.8}, "mean_interband_ε2_from_800_to_2500_nm": 19}, "structure": {"cell": {"a": 7.815, "c": 11.076}, "sites": [["Sn", "6c", 0, 0, 0.2415], ["As", "18h", 0.1579, 0.8421, 0.5548]], "relaxed_in": "r²SCAN", "starting_structure": "a calculated one, made by putting other elements into a structure from the Materials Project or the Crystallography Open Database and relaxing it with the learned potential PET-OMat"}, "ground_state": {"method": "r²SCAN", "program": "dft", "energy_above_hull_meV_per_atom": 0, "magnetic_order": "none"}, "notes_on_the_results": {"notes": ["The free electrons' plasma energy is 3.88 eV (3.6 across c and 4.4 along c). The plasmon is given for light polarised along c, where the crystal conducts best. That polarisation's ε₁ first rises through zero at 1.01 eV, but with an ε₂ of 5.1 that is too damped to count as a plasmon. The lowest zero that is sharp, or has little loss, is the plasmon at 16.98 eV.", "Up to 8 eV, the mean ε₂ of the transitions between bands has local peaks of 38 at 0.8 eV and 23 at 3.6 eV. For light polarised along c, the ε₂ of the transitions between bands is already over 1 at 0.3 eV, the lowest energy that is looked at, so no onset is given. A clear window, in which it stays under 1 just above the plasmon, is looked for only where the plasmon lies under 5 eV.", "At 633 nm, depending on the polarisation, it reflects 49% across c and 43% along c, a contrast of 6 points.", "Between 0.5 and 5 eV, a small sphere of it in water absorbs with its most prominent peak at 0.98 eV, where its cross-section for each volume is 8.7 μm² per μm³ and ε is −1.9 + 5.5i for the polarisation that absorbs most. By 5 eV that cross-section has risen further, to 55. The sphere's plasmon needs ε₁ near −3.5 and a small ε₂.", "From 0.50 eV to 0.81 eV, ε₁ is negative for one polarisation and positive for another, and that is the widest of several such stretches. But to count as hyperbolic it has to be larger in size than ε₂ in both, and no such range is 0.05 eV wide. Within that stretch it comes nearest at 0.60 eV, where ε is 20 + 30i across c and −37 + 14i along c."]}, "run_times": {"this_property": ["r²SCAN single point with independent-particle optics (8 atoms, 400 k-points, 115 bands, k·p interpolation between the k-points): 65 s on 4 vCPUs (AMD EPYC)."]}}